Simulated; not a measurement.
{"formula": "CoPuBr6", "space_group": "C2/m", "property": "effective masses", "method": {"name": "r²SCAN+U+rVV10 without spin–orbit coupling or phonons, as the bare bands' conductivity masses, averaged over each edge's carriers at 300 K", "program": "The DFT code and BoltzTraP2 26.3.1"}, "notes": ["A carrier's mass is the harmonic mean over directions.", "The distance to the next band is the least at one k-point, among the states within 0.1 eV of the edge.", "The moments are held in their order, which a real crystal may have lost at 300 K. Another order, even of nearly the same energy, can halve or double a heavy mass.", "Values are capped at 50 mₑ. A heavier mass is only rough, and the interpolation's noise can make it far too light.", "These masses can depend strongly on the U, and with the same U two codes differed by a quarter in one of our tests. Real carriers in such a crystal may hop as small polarons, which are left out.", "In reality an actinide's 5f bands are much changed by spin–orbit coupling and by correlation, which are left out, so the figures for any edge that is made of them are only a rough guide.", "The remaining notes are on the crystal's structure and ground state.", "A partly filled 5f shell has several states in r²SCAN, and a calculation can end in one that is up to 0.1 eV per atom above the lowest, with another gap and another ranking of the magnetic orders.", "r²SCAN puts the filled 5f levels of plutonium too high and the empty ones too low, so the real gap may be much wider than r²SCAN's, as it was by 1.5 to 2 eV in our tests of three dioxides.", "r²SCAN+U+rVV10 can choose the wrong magnetic order, or give one to a crystal that really has none."], "caution": "Some of these results are doubtful; see the notes after them.", "values": {"electron_mass_mₑ": 35, "electron_masses_by_direction_mₑ": {"at 4° from c": 12, "at 4° from the normal to the bc plane": "over 50", "along b": "over 50"}, "electron_density_of_states_mass_mₑ": 16, "effective_density_of_conduction_states_at_300_K_per_cm3": 1.6e+21, "distance_to_the_next_conduction_band_of_its_spin_eV": 0.3, "hole_mass_mₑ": 4.4, "hole_masses_by_direction_mₑ": {"at 8° from c": 1.9, "at 8° from the normal to the bc plane": 10, "along b": 19}, "hole_density_of_states_mass_mₑ": 6.7, "effective_density_of_valence_states_at_300_K_per_cm3": 4.4e+20, "distance_to_the_next_valence_band_of_its_spin_eV": 0.0}, "structure": {"cell": {"a": 6.585, "b": 11.451, "c": 6.664, "beta": 90.04}, "sites": [["Co", "2a", 0, 0, 0], ["Pu", "2c", 0, 0, 0.5], ["Br", "4i", 0.3195, 0, 0.2337], ["Br", "8j", 0.1567, 0.1596, 0.7691]], "relaxed_in": "r²SCAN+U+rVV10 (U = 2.3 eV on Co)", "starting_structure": "a calculated one from the Alexandria database"}, "ground_state": {"method": "r²SCAN+U+rVV10", "program": "dft", "energy_above_hull_meV_per_atom": 37, "magnetic_order": "antiferromagnetic", "kind_of_order_is_decided_in_this_method": false}, "notes_on_the_results": {"notes": ["Electrons: 12.5 mₑ at 4° from c, 160 at 4° from the normal to the bc plane and 9100 along b, with a harmonic mean of 34.8. Their density-of-states mass, with all bands and valleys, is 15.9 mₑ. At the edge's own wavevector, the next band of its spin lies 0.49 eV higher. Among the states within 0.1 eV of the edge, that vertical distance falls to about 0.30 eV.", "The gap of these bands, 0.92 eV, is well under HSE06's, 2.01, so their edges may be other states than the real ones, or have other shapes.", "The magnetic cell is twice as large as the crystal's primitive cell. That folds the bands, so the next band can be the same one, brought from another wavevector.", "The remaining notes are on the crystal's structure and ground state.", "The crystal's structure is within 0.1 Å of space group P-31m.", "The ground state's moments on plutonium are the spins alone, without the orbital moments that spin–orbit coupling brings. The real moments on plutonium, and their order, may be quite different, or they may vanish.", "The magnetic order is undecided, since the lowest states are too close to rank with confidence.", "The gap depends on the order: in r²SCAN+U+rVV10 and on the same k-points, another state, with a net moment of 7.0 μB per formula unit, has a gap that is 0.06 eV narrower."], "on_the_method": {"known_error": "We have no test on magnets or on bands as narrow as its electrons' and holes', whose masses depend strongly on the functional and the U, and whose real carriers often hop as small polarons."}}, "run_times": {"this_property": ["r²SCAN+U+rVV10 single point with band energies, 7 runs (16 atoms, 72 k-points, spin-polarised): from 37 s (bands at 44 k-points) to 9.3 min (bands at 320 k-points) on 16 vCPUs, summing to 27 min.", "BoltzTraP2, band interpolation and Boltzmann transport (16 atoms, 24 bands, 567 irreducible k-points): 18 s on 4 vCPUs (AMD EPYC).", "Together these used 7.2 vCPU-hours."]}}